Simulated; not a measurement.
{"formula": "NbVPd6", "space_group": "P4/mmm", "property": "magnetic moments under pressure", "method": {"name": "r²SCAN, from cells of slightly less and more volume with the shape and atoms relaxed, at 0 K", "program": "dft", "known_error": "In our tests of r²SCAN on three strongly magnetic metals, the net moment's fall with pressure was within 12% of the measured one in two of them, but three times too small in YFe₂, and in 29 crystals whose d ln m/d ln V was 1 or more, another meta-GGA found no magnetic order in half, and typically differed by a factor of two in the rest."}, "notes": ["The remaining notes are on the crystal's structure and ground state.", "r²SCAN can give a metal moments that are too large, or that the real one lacks, and can choose the wrong order."], "values": {"log_moment_slope_with_log_volume": 0.63, "hydrostatic_bulk_modulus_GPa": 191}, "structure": {"cell": {"a": 5.572, "c": 3.886}, "sites": [["Nb", "1a", 0, 0, 0], ["V", "1c", 0.5, 0.5, 0], ["Pd", "2f", 0, 0.5, 0], ["Pd", "4k", 0.2475, 0.2475, 0.5]], "relaxed_in": "r²SCAN", "starting_structure": "a calculated one from the Alexandria database"}, "ground_state": {"method": "r²SCAN", "program": "dft", "energy_above_hull_meV_per_atom": 9, "magnetic_order": "antiferromagnetic"}, "notes_on_the_results": {"notes": ["With 2% less and more volume (steps of 0.02 in ln V), and the shape and atoms relaxed, in the same magnetic order, the pressure changes by +4.02 and −3.61 GPa, which is a bulk modulus of 191 GPa. Each 1% of volume changes a by 0.35% and c by 0.29%.", "The integral of the spin density's size, which is 0.34 μB per atom, changes by −1.26% when squeezed and by +1.25% when stretched, so d ln m/d ln V is 0.63."]}, "run_times": {"this_property": ["r²SCAN relaxation in a fixed cell, 5 runs (32 atoms, 200 k-points, spin-polarised): from 49 s (1 step) to 3.5 min (4 steps) on 16 vCPUs, summing to 8.3 min."]}}